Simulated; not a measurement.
{"formula": "PdPt2Sn4", "space_group": "C2/m", "property": "Bader charges", "method": {"name": "r²SCAN, with Bader's analysis of the density", "program": "our DFT code", "known_error": "In our tests on over 100 crystals, our DFT code's and VASP's mean charges of an element differed by 0.01 e in the median, and by about 0.3 e at most, in perchlorates, where our DFT code's match a calculation with all the electrons."}, "notes": ["Sites are numbered by element in the order of the structure's list, and are given only where an element's atoms differ by 0.05 e or more.", "A Bader charge is not an oxidation state: in a salt it's usually smaller, and in an alloy it also counts how the atoms share the space.", "Our own script averages the atoms' charges, and gives any maximum of the density on a bond between two like atoms of a non-metal or metalloid to those atoms.", "Electrons between the atoms, as in an electride, count as an atom's unless the density has a maximum there.", "The values leave out spin–orbit coupling."], "caution": "The crystal's structure or ground state is in some doubt; see the notes after the results.", "values": {"mean_charges_e": {"Pd": -0.59, "Pt": -1.07, "Sn": 0.68}, "charges_of_unlike_sites_e": {"Sn1": 0.59, "Sn2": 0.77}, "mean_basin_volumes_Å3": {"Pd": 19.6, "Pt": 23.5, "Sn": 21.0}}, "structure": {"cell": {"a": 13.077, "b": 3.927, "c": 6.665, "beta": 118.17}, "sites": [["Pd", "2a", 0, 0, 0], ["Pt", "4i", 0.2514, 0, 0.2817], ["Sn", "4i", 0.1033, 0, 0.4652], ["Sn", "4i", 0.3643, 0, 0.033]], "relaxed_in": "r²SCAN", "starting_structure": "a calculated one from the Alexandria database"}, "ground_state": {"method": "r²SCAN", "program": "our DFT code", "energy_above_hull_meV_per_atom": 41, "magnetic_order": "none"}, "notes_on_the_results": {"notes": ["The remaining notes are on the crystal's structure and ground state.", "The crystal's relaxation began in space group P-1 with 7 atoms in the primitive cell, and ended within 0.03 Å of the higher symmetry of space group C2/m.", "Another structure of this formula, one from Alexandria in space group R-3m, lies 34 meV per atom below the crystal."]}, "run_times": {"this_property": ["Our DFT code, r²SCAN single point with Bader charges (7 atoms, 616 k-points): 17 s on 16 vCPUs (AMD EPYC)."]}}